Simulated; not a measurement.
{"formula": "RhSbSe4", "space_group": "C2/m", "property": "effective masses", "method": {"name": "r²SCAN+rVV10 without spin–orbit coupling or phonons, as the bare bands' conductivity masses, averaged over each edge's carriers at 300 K", "program": "The DFT code and BoltzTraP2 26.3.1", "known_error": "We have no test on the edges of a gap that may lie between d levels, whose masses depend strongly on the functional."}, "notes": ["The layers lie in the bc plane.", "A carrier's mass is the harmonic mean over directions.", "The distance to the next band is the least at one k-point, among the states within 0.1 eV of the edge.", "Spin–orbit coupling on its heavy atoms can change the masses markedly.", "Coordinates of k are in the reciprocal axes of the conventional cell."], "caution": "The crystal's structure or ground state is in some doubt; see the notes after the results.", "values": {"electron_mass_mₑ": 1.8, "electron_masses_by_direction_mₑ": {"at 15° from the normal to the ab plane": 1.3, "along b": 2.0, "at 15° from a": 2.9}, "electron_mass_within_layers_mₑ": 1.7, "electron_density_of_states_mass_mₑ": 3.3, "effective_density_of_conduction_states_at_300_K_per_cm3": 1.5e+20, "conduction_bottom_at": "zone-boundary point k = (0.5, 0.5, −0.5)", "distance_to_the_next_conduction_band_eV": 1.06, "hole_mass_mₑ": 0.47, "hole_masses_by_direction_mₑ": {"at 4° from a": 0.19, "at 4° from the normal to the ab plane": 1.6, "along b": 1.8}, "hole_mass_within_layers_mₑ": 1.6, "hole_density_of_states_mass_mₑ": 0.97, "effective_density_of_valence_states_at_300_K_per_cm3": 2.4e+19, "valence_top_at": "Γ", "distance_to_the_next_valence_band_eV": 0.5}, "structure": {"cell": {"a": 11.935, "b": 3.738, "c": 6.463, "beta": 100.68}, "sites": [["Rh", "2a", 0, 0, 0], ["Sb", "2d", 0, 0.5, 0.5], ["Se", "4i", 0.1279, 0, 0.3518], ["Se", "4i", 0.3839, 0, 0.1098]], "relaxed_in": "r²SCAN+rVV10", "starting_structure": "a calculated one from the Alexandria database"}, "ground_state": {"method": "r²SCAN+rVV10", "program": "dft", "energy_above_hull_meV_per_atom": 0, "magnetic_order": "none"}, "notes_on_the_results": {"notes": ["The remaining notes are on the crystal's structure and ground state.", "In r²SCAN+rVV10, a gap as narrow as this crystal's is often half the real one, or less."]}, "run_times": {"this_property": ["r²SCAN+rVV10 single point with band energies (6 atoms, 160 k-points, bands at 121 k-points): 15 s on 4 vCPUs (AMD EPYC).", "r²SCAN+rVV10 single point with band energies, 4 runs (6 atoms, 160 k-points): from 8 s (bands at 302 k-points) to 12 s (bands at 259 k-points) on 16 vCPUs (AMD EPYC), summing to 39 s.", "BoltzTraP2, band interpolation and Boltzmann transport (6 atoms, 2 bands, 642 irreducible k-points): 7 s on 4 vCPUs (Intel Xeon).", "Together these used 12 vCPU-minutes."]}}